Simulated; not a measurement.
{"material": "amorphous Ba₀.₈Zr₀.₂O₁.₂ on monolayer WSe₂", "family": "amorphous insulators on monolayer channels", "design": {"channel": "WSe2", "host": "Ba", "guest": "Zr", "share": 0.2, "nitrogen": 0}, "what": "one periodic stack of amorphous Ba₀.₈Zr₀.₂O₁.₂ and monolayer WSe₂, with two interfaces", "formula": "Ba40W12Zr10H8O64Se24", "method": "A stack is periodic, with one perfect trigonal prismatic sheet of 12 formula units between the two faces of a film of the insulator. The film was melted and quenched alone by the learned potential PET-MAD, with every mass set to 25 u, and four hydrogens on each face, which extra anions balance (two H₂O in an oxide). Restraints kept it within 21 Å, the anions apart, and each hydrogen on an anion near its face. That potential, with D3's dispersion, laid the sheet on the film and set the stack's height. Then r²SCAN+rVV10 relaxed its atoms for up to about eight steps at Γ, and r²SCAN at one other k-point lined up the sheet and the film's middle by the potentials at their atoms. The insulator's edges are medians over 6 cells of the glass alone, which PET-MAD quenched and r²SCAN relaxed. They are from PBE0 with 1/ε∞ of exact exchange, in one snapshot of PET-MAD's zero-point and 300 K vibrations. The sheet is cut from the 2H crystal, as r²SCAN+rVV10 relaxes that. Its edges are the free sheet's in HSE06, each moved as spin–orbit coupling moves r²SCAN's. The code is our DFT code, but for the crystal, the spin–orbit shifts and the glass's ε∞, which are VASP's.", "check_against_measurements": {"summary": "This method failed its check, against 20 barriers for holes by photoemission on MoS₂ and WS₂ of one or more layers. A change of insulator was 1.31 eV off (root mean square), where 0.5 was allowed and predicting no change gives 1.28. The values were 1.0 eV off, and the worst, one each of TiO₂ and ZnO, 2.5 eV. Three changes of channel on silica were 0.95 eV off, against 0.57. Six conduction edges by internal photoemission were from 0.4 eV too low to 1.4 eV too high. These figures are from before hydrogen was tethered to the anions in the melt. The channel's gap, which the barrier for electrons subtracts, is unchecked, as are the density, the permittivity and the bonds.", "properties": {}}, "caveats": ["The barriers rest on the dipoles of the film's faces, which the potential and the assumed amount of hydrogen set, and the standard errors leave that out. The potential feels no long-range field, and nothing keeps a film unpolarised. So a stack's barriers are for the film's middle, between faces whose own can differ by 2 eV. An insulator that is grown on a sheet may meet it quite differently, and its screening of the sheet's gap isn't included.", "A stack has a gap if r²SCAN gives it over 0.3 eV at its one k-point. The others are averaged in, and the mean is unsound if they are the majority.", "By our own rule, a cell is partly crystallised if its cations' strongest Bragg peak is over half a perfect crystal's. Glassy ones have 0.15 to 0.4 of it, and some lie between.", "The hybrid's gaps of these glasses can miss those of real films by about 2 eV either way. Silica's is 9.9 eV against a measured 8.9 (Afanas'ev and Stesmans, 2000).", "The quick quench leaves defects in some films, such as molecules of water, or silicon with under four anions."], "this_stack": {"electron_barrier_ev": 2.867, "hole_barrier_ev": -0.425, "r2scan_gap_at_one_k_point_ev": 0.402}, "mean_of_all_stacks": {"electron_barrier_ev": 2.661, "hole_barrier_ev": -0.219, "percent_with_a_gap": 62.5}, "partly_crystallised": false, "strongest_bragg_peak_of_the_cations": 0.35, "closest_pair_across_without_hydrogen": {"atoms": "Se–O", "angstrom": 2.95}, "hydrogens_on_no_anion": 0, "oxygens_with_two_or_more_hydrogens": 0, "quench_ps": 15.3, "structure_from_learned_potential": {"lattice_angstrom": [[11.424, 0.0, 0.0], [-5.712, 9.894, 0.0], [0.0, 0.0, 28.497]], "sites_fractional": [["W", 0.1554, 0.6411, 0.0493], ["Se", 0.8229, 0.3089, 0.9888], ["Se", 0.8203, 0.307, 0.1044], ["W", 0.3215, 0.9733, 0.0482], ["Se", 0.9901, 0.6418, 0.9908], ["Se", 0.987, 0.6405, 0.107], ["W", 0.1556, 0.1422, 0.0482], ["Se", 0.8227, 0.808, 0.9896], ["Se", 0.8212, 0.8082, 0.1068], ["W", 0.3225, 0.4749, 0.048], ["Se", 0.9893, 0.1415, 0.9898], ["Se", 0.9889, 0.1419, 0.1066], ["W", 0.4896, 0.8079, 0.0485], ["Se", 0.1558, 0.4762, 0.9902], ["Se", 0.1554, 0.4736, 0.1066], ["W", 0.4888, 0.3085, 0.0473], ["Se", 0.1556, 0.9748, 0.9906], ["Se", 0.1559, 0.9755, 0.1068], ["W", 0.6556, 0.6416, 0.0479], ["Se", 0.3217, 0.3084, 0.9892], ["Se", 0.3228, 0.3083, 0.1061], ["W", 0.8226, 0.9749, 0.048], ["Se", 0.489, 0.6417, 0.9897], ["Se", 0.4887, 0.6409, 0.106], ["W", 0.6558, 0.1403, 0.0468], ["Se", 0.3217, 0.805, 0.9915], ["Se", 0.3229, 0.8084, 0.1072], ["W", 0.8213, 0.4751, 0.0477], ["Se", 0.4878, 0.1401, 0.9891], ["Se", 0.4897, 0.1402, 0.1043], ["W", 0.9882, 0.8082, 0.0487], ["Se", 0.6553, 0.4752, 0.9892], ["Se", 0.6549, 0.4746, 0.1059], ["W", 0.9891, 0.3079, 0.0477], ["Se", 0.6551, 0.9728, 0.9892], ["Se", 0.6564, 0.9758, 0.1062], ["O", 0.5912, 0.1742, 0.7324], ["Ba", 0.0461, 0.7305, 0.6474], ["Ba", 0.8869, 0.4544, 0.4272], ["Zr", 0.3779, 0.0363, 0.555], ["Ba", 0.5447, 0.4498, 0.3829], ["Ba", 0.7726, 0.4228, 0.8064], ["O", 0.3264, 0.9035, 0.8912], ["Ba", 0.2736, 0.6457, 0.872], ["O", 0.2552, 0.0202, 0.7105], ["O", 0.7137, 0.3193, 0.2361], ["Ba", 0.3518, 0.518, 0.272], ["O", 0.6414, 0.3442, 0.4336], ["O", 0.9282, 0.9094, 0.8492], ["O", 0.2763, 0.2588, 0.6699], ["O", 0.2991, 0.0607, 0.2591], ["Ba", 0.9766, 0.1879, 0.33], ["O", 0.8203, 0.5311, 0.3465], ["Ba", 0.7744, 0.3253, 0.6579], ["O", 0.4863, 0.2559, 0.8359], ["Ba", 0.0329, 0.9585, 0.2471], ["Ba", 0.4265, 0.253, 0.7441], ["O", 0.1339, 0.2707, 0.4943], ["Ba", 0.5885, 0.1045, 0.4361], ["Ba", 0.4363, 0.939, 0.6908], ["O", 0.8417, 0.2185, 0.3967], ["Ba", 0.3298, 0.7146, 0.5875], ["O", 0.1506, 0.8617, 0.8017], ["O", 0.4835, 0.3646, 0.2882], ["O", 0.5093, 0.6422, 0.3426], ["O", 0.8679, 0.2262, 0.5988], ["Ba", 0.2855, 0.5623, 0.3921], ["O", 0.6087, 0.5188, 0.7602], ["O", 0.2005, 0.84, 0.5422], ["O", 0.4373, 0.5768, 0.858], ["O", 0.724, 0.5695, 0.6528], ["O", 0.7682, 0.1956, 0.5043], ["O", 0.493, 0.5743, 0.5427], ["O", 0.2618, 0.598, 0.4892], ["Ba", 0.704, 0.8212, 0.6279], ["Ba", 0.2445, 0.8195, 0.4581], ["O", 0.7746, 0.8477, 0.3099], ["O", 0.8068, 0.5884, 0.8764], ["O", 0.6374, 0.9926, 0.6349], ["Zr", 0.6914, 0.0837, 0.5662], ["Ba", 0.7296, 0.608, 0.276], ["O", 0.836, 0.2533, 0.8211], ["O", 0.0524, 0.5475, 0.8105], ["Zr", 0.1422, 0.7083, 0.7674], ["O", 0.4491, 0.6514, 0.6583], ["O", 0.5782, 0.6719, 0.2206], ["Zr", 0.6303, 0.8378, 0.3589], ["O", 0.2251, 0.6404, 0.3026], ["Ba", 0.0265, 0.962, 0.7619], ["Ba", 0.6122, 0.3895, 0.5154], ["Ba", 0.9456, 0.8238, 0.3761], ["O", 0.398, 0.1462, 0.3612], ["O", 0.1051, 0.0432, 0.3293], ["Ba", 0.6817, 0.7183, 0.8387], ["Zr", 0.3014, 0.4562, 0.5108], ["Zr", 0.2994, 0.1996, 0.3155], ["Zr", 0.7547, 0.6377, 0.7173], ["O", 0.2024, 0.6953, 0.7017], ["O", 0.2077, 0.2527, 0.25], ["Ba", 0.9313, 0.3453, 0.2157], ["O", 0.0095, 0.164, 0.7904], ["Ba", 0.575, 0.7803, 0.4872], ["Ba", 0.6921, 0.2678, 0.3224], ["Zr", 0.2265, 0.0731, 0.6457], ["Ba", 0.445, 0.6512, 0.7504], ["O", 0.0301, 0.9646, 0.6312], ["Ba", 0.7704, 0.0713, 0.743], ["Ba", 0.0499, 0.8117, 0.8818], ["O", 0.9332, 0.6642, 0.7383], ["O", 0.467, 0.8212, 0.4046], ["Ba", 0.8646, 0.0811, 0.8683], ["Ba", 0.9827, 0.4335, 0.5424], ["O", 0.6545, 0.9276, 0.8144], ["Ba", 0.4834, 0.008, 0.8204], ["O", 0.5765, 0.1841, 0.5771], ["Ba", 0.6751, 0.9438, 0.2393], ["O", 0.4068, 0.442, 0.455], ["Zr", 0.0298, 0.597, 0.3175], ["O", 0.3116, 0.9535, 0.6239], ["O", 0.7652, 0.8149, 0.7208], ["O", 0.8632, 0.5586, 0.5077], ["Ba", 0.4942, 0.2616, 0.2101], ["Ba", 0.9643, 0.8043, 0.5261], ["O", 0.9184, 0.1294, 0.2409], ["O", 0.6121, 0.9829, 0.322], ["Ba", 0.0494, 0.1667, 0.5779], ["Zr", 0.0307, 0.3509, 0.7895], ["Ba", 0.1557, 0.4469, 0.672], ["Ba", 0.2544, 0.1644, 0.44], ["O", 0.4945, 0.9293, 0.5368], ["O", 0.9589, 0.4001, 0.302], ["O", 0.9463, 0.3367, 0.7263], ["O", 0.0953, 0.362, 0.872], ["O", 0.3002, 0.1574, 0.5778], ["O", 0.0996, 0.6743, 0.3828], ["O", 0.3331, 0.7681, 0.7902], ["Ba", 0.3011, 0.344, 0.8471], ["Ba", 0.8983, 0.1016, 0.4599], ["O", 0.0623, 0.9202, 0.4527], ["Ba", 0.3537, 0.8973, 0.3211], ["O", 0.4472, 0.9655, 0.2275], ["O", 0.2248, 0.4299, 0.5793], ["O", 0.2631, 0.3301, 0.3526], ["O", 0.7748, 0.9577, 0.5446], ["O", 0.0146, 0.5201, 0.6215], ["O", 0.2324, 0.4362, 0.7726], ["O", 0.9988, 0.724, 0.2776], ["O", 0.7478, 0.8626, 0.415], ["Ba", 0.4559, 0.4507, 0.6211], ["O", 0.3897, 0.0849, 0.4863], ["H", 0.3485, 0.0174, 0.2446], ["H", 0.563, 0.6566, 0.1874], ["H", 0.3941, 0.9064, 0.2023], ["H", 0.1126, 0.2211, 0.2421], ["H", 0.3603, 0.944, 0.9213], ["H", 0.7684, 0.5416, 0.9053], ["H", 0.0249, 0.3727, 0.8864], ["H", 0.4982, 0.2501, 0.8691]]}, "structure_after_r2scan": {"lattice_angstrom": [[11.424, 0.0, 0.0], [-5.712, 9.894, 0.0], [0.0, 0.0, 28.497]], "sites_fractional": [["W", 0.1665, 0.5871, 0.048], ["Se", 0.8334, 0.2541, 0.9883], ["Se", 0.8315, 0.2524, 0.1054], ["W", 0.332, 0.9205, 0.0478], ["Se", 0.0002, 0.5877, 0.9891], ["Se", 0.999, 0.5872, 0.1062], ["W", 0.1645, 0.0869, 0.048], ["Se", 0.8321, 0.7544, 0.9888], ["Se", 0.832, 0.7546, 0.1065], ["W", 0.3344, 0.4236, 0.0474], ["Se", 1.0, 0.0879, 0.9889], ["Se", 0.9988, 0.0878, 0.1067], ["W", 0.4993, 0.7515, 0.0479], ["Se", 0.1675, 0.422, 0.9887], ["Se", 0.1665, 0.4208, 0.1067], ["W", 0.4996, 0.2538, 0.0474], ["Se", 0.1649, 0.9213, 0.9896], ["Se", 0.1656, 0.9208, 0.1069], ["W", 0.6643, 0.5884, 0.0475], ["Se", 0.3324, 0.2545, 0.9892], ["Se", 0.3322, 0.2548, 0.1057], ["W", 0.8334, 0.9214, 0.0476], ["Se", 0.4989, 0.5875, 0.9874], ["Se", 0.4989, 0.5865, 0.1068], ["W", 0.6655, 0.0873, 0.047], ["Se", 0.3334, 0.7528, 0.9896], ["Se", 0.3332, 0.7541, 0.1067], ["W", 0.8331, 0.4204, 0.0473], ["Se", 0.4987, 0.0872, 0.9887], ["Se", 0.4996, 0.0868, 0.106], ["W", 0.9989, 0.7544, 0.0479], ["Se", 0.6657, 0.4213, 0.9891], ["Se", 0.667, 0.4219, 0.1057], ["W", 0.0003, 0.2545, 0.0475], ["Se", 0.6653, 0.9193, 0.9888], ["Se", 0.6661, 0.921, 0.1059], ["O", 0.5965, 0.1873, 0.7391], ["Ba", 0.044, 0.7474, 0.6424], ["Ba", 0.8944, 0.4866, 0.4258], ["Zr", 0.3724, 0.06, 0.5569], ["Ba", 0.5494, 0.48, 0.3835], ["Ba", 0.7698, 0.4086, 0.7956], ["O", 0.2917, 0.8677, 0.8974], ["Ba", 0.2809, 0.6407, 0.8638], ["O", 0.2493, 0.0427, 0.7146], ["O", 0.7017, 0.258, 0.2318], ["Ba", 0.3559, 0.5487, 0.2695], ["O", 0.6451, 0.3695, 0.432], ["O", 0.9013, 0.8795, 0.8548], ["O", 0.2792, 0.2847, 0.6729], ["O", 0.296, 0.0777, 0.2609], ["Ba", 0.9771, 0.2145, 0.3292], ["O", 0.8257, 0.5678, 0.3463], ["Ba", 0.7561, 0.3295, 0.6546], ["O", 0.4704, 0.2556, 0.8394], ["Ba", 0.0311, 0.9897, 0.2486], ["Ba", 0.413, 0.2777, 0.7478], ["O", 0.1351, 0.2899, 0.4918], ["Ba", 0.5851, 0.1272, 0.4367], ["Ba", 0.4281, 0.9582, 0.6926], ["O", 0.8403, 0.2453, 0.3951], ["Ba", 0.3584, 0.7484, 0.5901], ["O", 0.1484, 0.8624, 0.8038], ["O", 0.5006, 0.3829, 0.2838], ["O", 0.5282, 0.6772, 0.3367], ["O", 0.8515, 0.2225, 0.6014], ["Ba", 0.2892, 0.5913, 0.3892], ["O", 0.613, 0.5339, 0.7607], ["O", 0.1993, 0.8698, 0.5441], ["O", 0.4372, 0.5582, 0.8863], ["O", 0.7205, 0.5965, 0.6522], ["O", 0.7636, 0.2209, 0.5048], ["O", 0.4718, 0.6125, 0.5447], ["O", 0.2319, 0.6058, 0.4836], ["Ba", 0.7186, 0.8454, 0.6269], ["Ba", 0.2464, 0.842, 0.4603], ["O", 0.7904, 0.8996, 0.3089], ["O", 0.7652, 0.5424, 0.872], ["O", 0.5945, 0.969, 0.6249], ["Zr", 0.6808, 0.0929, 0.5635], ["Ba", 0.7244, 0.6552, 0.2793], ["O", 0.8488, 0.2547, 0.8234], ["O", 0.0522, 0.5519, 0.8058], ["Zr", 0.1381, 0.7147, 0.7636], ["O", 0.4409, 0.6527, 0.6586], ["O", 0.5852, 0.7217, 0.2187], ["Zr", 0.637, 0.8721, 0.3564], ["O", 0.2209, 0.6635, 0.2977], ["Ba", 0.0238, 0.9676, 0.7663], ["Ba", 0.6161, 0.3986, 0.5147], ["Ba", 0.9537, 0.8558, 0.3759], ["O", 0.4048, 0.1782, 0.3605], ["O", 0.1139, 0.081, 0.3301], ["Ba", 0.6568, 0.6984, 0.8413], ["Zr", 0.2897, 0.4816, 0.5087], ["Zr", 0.309, 0.2309, 0.3135], ["Zr", 0.7563, 0.6571, 0.7174], ["O", 0.1967, 0.7077, 0.6971], ["O", 0.2231, 0.2837, 0.2468], ["Ba", 0.9419, 0.3751, 0.2164], ["O", 0.047, 0.1778, 0.8068], ["Ba", 0.5746, 0.799, 0.4831], ["Ba", 0.6913, 0.2934, 0.3241], ["Zr", 0.2216, 0.096, 0.6489], ["Ba", 0.4447, 0.6589, 0.7435], ["O", 0.025, 0.9859, 0.6339], ["Ba", 0.7567, 0.0794, 0.7509], ["Ba", 0.0179, 0.7624, 0.877], ["O", 0.9365, 0.6824, 0.7366], ["O", 0.4702, 0.8454, 0.4017], ["Ba", 0.8556, 0.071, 0.8716], ["Ba", 0.975, 0.4494, 0.5435], ["O", 0.6403, 0.9302, 0.8237], ["Ba", 0.4505, 0.0037, 0.825], ["O", 0.5751, 0.2012, 0.5803], ["Ba", 0.6758, 0.0003, 0.238], ["O", 0.409, 0.4859, 0.4539], ["Zr", 0.027, 0.6268, 0.3152], ["O", 0.3081, 0.9809, 0.627], ["O", 0.7586, 0.8299, 0.723], ["O", 0.8676, 0.5864, 0.506], ["Ba", 0.497, 0.2556, 0.2109], ["Ba", 0.9636, 0.8311, 0.5241], ["O", 0.9397, 0.1684, 0.2378], ["O", 0.6106, 0.0154, 0.3218], ["Ba", 0.0449, 0.1813, 0.575], ["Zr", 0.0449, 0.3525, 0.7948], ["Ba", 0.1412, 0.4584, 0.6673], ["Ba", 0.2587, 0.1927, 0.4383], ["O", 0.4908, 0.9557, 0.5287], ["O", 0.951, 0.4275, 0.3006], ["O", 0.9615, 0.3237, 0.7313], ["O", 0.0848, 0.3798, 0.8802], ["O", 0.2958, 0.1812, 0.5812], ["O", 0.1083, 0.7112, 0.3788], ["O", 0.3335, 0.7791, 0.7831], ["Ba", 0.2796, 0.3233, 0.8633], ["Ba", 0.8954, 0.1276, 0.459], ["O", 0.0716, 0.9462, 0.4518], ["Ba", 0.3503, 0.9205, 0.3242], ["O", 0.4214, 0.9665, 0.2224], ["O", 0.2062, 0.4455, 0.5771], ["O", 0.2819, 0.3703, 0.348], ["O", 0.774, 0.9773, 0.541], ["O", 0.9804, 0.5177, 0.6246], ["O", 0.2551, 0.457, 0.7919], ["O", 0.9929, 0.7491, 0.2744], ["O", 0.7524, 0.8923, 0.4126], ["Ba", 0.4498, 0.4639, 0.6167], ["O", 0.3963, 0.1285, 0.4901], ["H", 0.33, 0.0231, 0.2443], ["H", 0.5686, 0.7021, 0.1858], ["H", 0.3534, 0.8795, 0.2108], ["H", 0.1279, 0.2545, 0.2397], ["H", 0.3345, 0.93, 0.9229], ["H", 0.7237, 0.5009, 0.9015], ["H", 0.9974, 0.3726, 0.8838], ["H", 0.5368, 0.3196, 0.8611]]}, "definitions": "The barrier for holes is the channel's valence edge less the insulator's, and that for electrons is the insulator's conduction edge less the channel's. By our own rule, the glass's valence edge passes over one filled level for every 20 anions, which in oxides usually puts it 0.2 to 0.7 eV under the highest, and with nitrogen can put it further. Its conduction edge passes over up to as many empty levels that are spread over fewer than ten atoms.", "run_times": ["r²SCAN and HSE06 on the channel in our DFT code, 2 runs (3 to 12 atoms): 24 to 45 s each on 16 vCPUs (AMD EPYC, Intel Xeon).", "melt, quench and vibrations of the glass with PET-MAD, 6 runs (88 atoms): 732 to 1,873 s each on 4 vCPUs (AMD EPYC, Intel Xeon).", "r²SCAN relaxation of the glass in our DFT code, 6 runs (88 atoms): 224 to 3,549 s each on 16 vCPUs (AMD EPYC, Intel Xeon).", "levels of the glass in our DFT code, once with HSE06 and twice with dielectric-dependent PBE0, 6 runs (88 atoms): 292 to 3,812 s each on 16 vCPUs (AMD EPYC, Intel Xeon).", "melt and quench of the film with PET-MAD, 16 runs (122 atoms): 1,256 to 3,727 s each on 4 vCPUs (AMD EPYC).", "relaxation of the sheet on the film with PET-MAD and D3, 16 runs (158 atoms): 261 to 761 s each on 4 vCPUs (AMD EPYC, Intel Xeon).", "r²SCAN+rVV10 relaxation of the stack in our DFT code, 16 runs (158 atoms): 106 to 368 s each on 16 vCPUs (AMD EPYC, Intel Xeon)."]}